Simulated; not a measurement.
{"formula": "SrMg2Sn4", "space_group": "C2/c", "property": "orbital make-up of the electronic states", "method": {"name": "r²SCAN, with Löwdin's projections of the states", "program": "our DFT code", "known_error": "In our tests on 61 crystals, our DFT code and VASP agreed within 0.05 eV on a centre and 1 point on a share nine times in ten, but another choice of orbitals often changes a share by 10 to 60% of itself, and typically moves a centre by 0.1 eV, or by 0.3 for an early metal's d and 0.7 for a metal's p."}, "notes": ["Our DFT code projects the states on free atoms' orbitals, made orthogonal by Löwdin's method, and our own script averages over energy, so counts and shares are approximate.", "A shell's centre is the mean energy of the middle 80% of its filled states, over all its element's atoms, and its marks are the means around their 10% and 90% points. Its count includes its share of the bonds, so a formally empty shell has one too.", "Energies are from the Fermi level, and states are counted down to −17 eV. A shell may have gaps between its marks, so its centre is a mean and needn't be a level. Weight in a distant band can pull a mark far out, and the centre too.", "Densities of states are of both spins, and are converged to about 5%, except beside narrow peaks and in dips. Those at the Fermi level are averaged over about 0.1 eV, so beside a steep edge they take in its tail.", "The rest of the states lies in shells that aren't named, such as most elements' outer s, or in no orbital, as between the atoms. Most metals' empty p shells aren't projected on, so their neighbours' counts and shares take in part of that weight.", "The empty d shell of Sr is projected on for the shares, and not for the counts.", "The d shell of Sr is wide enough to take in part of the neighbours' states, so its weight at the Fermi level can be too high.", "These states are calculated without spin–orbit coupling, which would split Sn 5p.", "The remaining notes are on the crystal's structure and ground state.", "r²SCAN puts grey tin, the reference for Sn, about 0.1 eV per atom too far below white tin, the metal (against the real difference in Mehl et al., arXiv:2010.07168). So a metal's formation energy can be about 0.1 eV too high for each Sn atom, as our fit to measured intermetallics also finds, with a wide scatter. That changes its energy above the hull only where elemental Sn is a competing phase."], "values": {"filled_shells": {"Sn 5s": {"electrons_per_atom": 1.6, "centre_eV": -7.36, "lower_mark_eV": -9.7, "upper_mark_eV": -2.7}, "Sn 5p": {"electrons_per_atom": 3.2, "centre_eV": -2.8, "lower_mark_eV": -6.6, "upper_mark_eV": -0.8}}, "states_at_the_fermi_level_per_eV_per_atom": 0.39, "mean_states_per_eV_per_atom_in_ranges_from_the_fermi_level": {"−1.5 to 0 eV": 0.35, "−0.3 to 0 eV": 0.34, "0 to 0.3 eV": 0.45, "0 to 1.5 eV": 0.44}, "shares_at_the_fermi_level_percent": {"Sn 5p": 60, "Sr 4d": 12, "Sn 5s": 11, "the rest": 17}, "states_at_the_fermi_level_per_eV_per_atom_of_its_element": {"Sr 4d": 0.32, "Sn 5s": 0.074, "Sn 5p": 0.42}}, "structure": {"cell": {"a": 17.158, "b": 6.515, "c": 6.889, "beta": 93.15}, "sites": [["Sr", "4e", 0, 0.212, 0.25], ["Mg", "8f", 0.1969, 0.3731, 0.1783], ["Sn", "8f", 0.086, 0.3007, 0.8012], ["Sn", "8f", 0.1673, 0.0678, 0.498]], "relaxed_in": "r²SCAN", "starting_structure": "a calculated one, made by putting other elements into a structure from the Materials Project or the Crystallography Open Database and relaxing it with the learned potential PET-OMat"}, "ground_state": {"method": "r²SCAN", "program": "our DFT code", "energy_above_hull_meV_per_atom": 90, "magnetic_order": "none"}, "notes_on_the_results": {"notes": ["Within 1.5 eV of the Fermi level the density of states, per eV and atom and averaged over about 0.1 eV, is highest (0.57) at the upper end of that range. Within 1.5 eV of the Fermi level it is lowest (0.25) at −0.45 eV."]}, "run_times": {"this_property": ["Our DFT code, r²SCAN single point with density of states, 2 runs (14 atoms, 180 k-points, 1,210-point k-mesh for the density of states): 67 to 76 s each on 16 vCPUs (AMD EPYC).", "Of these, the runs added for the analysis of the shells (methods run: r²SCAN) used 20 vCPU-minutes.", "Of these, the runs added for the analysis of the Fermi level (methods run: r²SCAN) used 18 vCPU-minutes.", "A calculation may also rest on runs that weren't added for it."]}}